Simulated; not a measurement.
{"step": "NH3* → NH2* + H*", "covered_by": "(EtCp)*, 3 in the cell, or 1.9 a nm²", "abbreviations": {"EtCp": "ethylcyclopentadienyl, C7H9"}, "face": "Rh(111)", "about": "Part of a network of reactions for the thermal atomic layer deposition of Rh on itself. The slab was cut from the crystal at rev-vdW-DF2's lattice (a = 3.811 Å), and is 6.6 Å thick, with its lowest 50% of atoms held. In rev-vdW-DF2's tests of this slab with Cl, CO and an adatom, a finer k-mesh than the energies' moved an energy of adsorption by up to 0.01 eV (0.6%), a wider cell (where the site was the same) by 0.04 eV (2.1%), and more held layers by 0.06 eV (3.0%), where the percentages are of those energies' mean size. The clean slab has no moment in rev-vdW-DF2, but r²SCAN+rVV10 has a magnetic state that is 3 meV an atom lower, which isn't used.", "method": "Plane-wave PAW DFT in our DFT code. rev-vdW-DF2 made the structures and vibrations, from starts that learned potentials proposed, and r²SCAN+rVV10, optB88-vdW and RPBE are single points on those structures. optB88-vdW is close kin to rev-vdW-DF2, so their agreement shows little. RPBE has no dispersion, so it binds large fragments too weakly, to the slab and to each other. A star marks what is adsorbed. Energies are electronic, with no zero-point energy unless they say so. PET-MAD ran with D3 dispersion. The slab is Rh100, with its lowest 50 atoms held, in a cell of 1.57 nm² by 25 Å, with a dipole correction. Its k-mesh is 2×2 shifted for structures and 3×3 for energies, which are extrapolated from a Gaussian smearing of 0.2 eV. Each energy had a search for lower electronic states. rev-vdW-DF2's also tested for a magnet, and the other methods have spin only where it found one. In a bond or a structure the slab's atoms are marked (s) and the layer's (l), and z is from the slab's highest atom under the layer alone. Atoms count as bonded within 1.22 times the sum of their covalent radii plus 0.1 Å, and hollows of different stacking aren't told apart. Wavenumbers are with the slab held still, so by the reduced mass the stretch of a bond to one of its atoms is too low, by up to about half where that atom is much the lighter. The layer is held still too, so the stretch of a heavy atom's bond to one of its light atoms can be several times too low. The layer's copies are spectators, and whatever the equation names is added to them. Every structure has that same count, which stay whole on the slab but are arranged anew, and its energy is taken against the layer alone, as its own search arranged it, which needn't be the lowest way. What is added can squeeze the spectators into the rest of a small cell, which can cost more than on a wide face at this coverage. Only a metal atom that is added, bare or in a complex, may bond to spectators, and not if one of its ligands is their like. Any other bond to one counts as another species, and so as another step. Whether such a layer would form, or last at a process's temperature, isn't tested here. Each reactant and product is at its lowest found, in a cell of its own with the whole layer.", "the_layer_alone_in_rev-vdW-DF2": {"copies_by_their_bonds": {"C to 1 Rh (×5)": 3}}, "search": "The learned potential PET-MAD began 18 scans and 40 guesses with the bonds half made, tried tops in 64 further arrangements of the spectators, and refined the lowest. DFT tried 3 of its lowest paths, and a lower one may exist. Moves between sites, of the spectators too, are taken to be faster than the step.", "known_errors": ["Against 15 barriers of small molecules on Ru, Rh, Ir and NiAl, derived from measurements (three are those of functionals that match molecular beams, one of them RPBE), the mean absolute error was 0.41 eV (46% of the mean size) in rev-vdW-DF2, 0.50 (55%) in r²SCAN+rVV10, 0.35 (39%) in optB88-vdW and 0.16 (18%) in RPBE. On average rev-vdW-DF2 put the 7 from the gas 0.56 eV (77%) too low, the 5 splittings on the surface 0.29 eV (31%) too low and the 3 recombinations 0.28 eV (22%) too high. In rev-vdW-DF2, 29 differences between them of over 0.2 eV (0.87 on average) were 58% off, and 86% had the right sign. So rev-vdW-DF2 missed our pass mark (0.2 eV and 25%, with differences under 50% off and 85% right in sign). RPBE met it. Trends between faces are barely tested. No measured case had a halogen, a precursor or a large ligand, or was on Mo or a silicide.", "That check is of clean faces. Among spectators only two values were checked, water's binding among O on Ru and CO's barrier to burning among O on Rh (with 0.44 of a layer, against the measured 0.5), and the mean absolute error was 0.18 eV (20% of the mean size) in rev-vdW-DF2, 0.33 (37%) in r²SCAN+rVV10, 0.18 (21%) in optB88-vdW and 0.27 (30%) in RPBE. These are too few for a pass.", "A lower arrangement may exist. A fragment that is no step's reactant has seldom had such a start.", "Of 161 random states and tops on covered faces, a search twice as long from another seed found one lower by over 0.1 eV for 29 (18%), by 1.12 eV at most, and only a higher one for 25. It found one for 1 of the 2 that had none.", "In 14 random cases with no spin in the narrower cells, VASP's r²SCAN+rVV10 gave the saddles' heights over their two ends within 0.008 eV of this program's on average (1.0% of their mean size), and 0.04 eV at worst."], "outcome": "The top is a saddle that was converged on DFT's forces, with a negative curvature along its mode. DFT relaxations from its two sides gave the structures before and after it. Those could stop at 0.05 eV/Å, so either may be a shelf and no true minimum.", "top_above_the_reactants_eV": {"covered": {"rev-vdW-DF2": 1.12, "r²SCAN+rVV10": 1.18, "optB88-vdW": 1.17, "RPBE": 1.23, "range": "0.11 eV, 9% of their mean size (0.06 eV without RPBE)"}, "clean": {"rev-vdW-DF2": 1.37, "r²SCAN+rVV10": 1.38, "optB88-vdW": 1.42, "RPBE": 1.52}}, "top_above_the_free_molecule_eV": {"covered": {"rev-vdW-DF2": 0.42, "r²SCAN+rVV10": 0.35, "optB88-vdW": 0.45, "RPBE": 1.19, "range": "0.84 eV, 139% of their mean size (0.10 eV without RPBE)", "signs": "agree"}, "clean": {"rev-vdW-DF2": 0.23, "r²SCAN+rVV10": 0.12, "optB88-vdW": 0.29, "RPBE": 0.93}}, "top_above_the_products_eV": {"covered": {"rev-vdW-DF2": 1.14, "r²SCAN+rVV10": 1.25, "optB88-vdW": 1.14, "RPBE": 1.13, "range": "0.12 eV, 10% of their mean size (0.11 eV without RPBE)"}, "clean": {"rev-vdW-DF2": 1.23, "r²SCAN+rVV10": 1.33, "optB88-vdW": 1.24, "RPBE": 1.22}}, "reaction_energy_eV": {"covered": {"rev-vdW-DF2": -0.02, "r²SCAN+rVV10": -0.08, "optB88-vdW": 0.04, "RPBE": 0.1, "range": "0.18 eV, of values near zero (0.12 eV without RPBE)", "signs": "differ"}, "clean": {"rev-vdW-DF2": 0.13, "r²SCAN+rVV10": 0.05, "optB88-vdW": 0.19, "RPBE": 0.29}}, "rise_of_the_top_from_the_clean_face_eV": {"rev-vdW-DF2": 0.19, "r²SCAN+rVV10": 0.23, "optB88-vdW": 0.16, "RPBE": 0.26, "range": "0.10 eV, 48% of their mean size (0.07 eV without RPBE)", "signs": "agree"}, "rates": {"about": "By transition-state theory, at kT/h over the highest in free energy of the top and the two sides, with no tunnelling, diffusion or count of equivalent paths. Where two fragments meet, a constant is per site, and is to be multiplied by both coverages. The adsorbate's atoms vibrate harmonically on a rigid slab, with imaginary modes and those under 50 cm⁻¹ raised to that, which understates the entropy of what is loosely bound. They leave out the layer's own vibrations and the entropy of its arrangements.", "°C": [200, 300, 400], "forward": {"rev-vdW-DF2_zero_point_change_to_the_top_eV": -0.27, "rev-vdW-DF2_prefactor_over_the_top_at_300_°C_per_s": "5.0e+12", "log10_rate_constant_per_s": {"rev-vdW-DF2": [3.6, 5.2, 6.4], "r²SCAN+rVV10": [3.0, 4.8, 6.0], "optB88-vdW": [3.0, 4.8, 6.1], "RPBE": [2.4, 4.3, 5.6], "range": [1.2, 0.9, 0.8], "range_without_RPBE": [0.6, 0.4, 0.4]}}, "backward": {"rev-vdW-DF2_zero_point_change_to_the_top_eV": -0.12, "rev-vdW-DF2_prefactor_over_the_top_at_300_°C_per_s": "3.5e+13", "log10_rate_constant_per_s": {"rev-vdW-DF2": [2.5, 4.6, 6.0], "r²SCAN+rVV10": [1.3, 3.6, 5.1], "optB88-vdW": [2.6, 4.6, 6.0], "RPBE": [2.6, 4.6, 6.1], "range": [1.3, 1.0, 1.0], "range_without_RPBE": [1.3, 1.0, 0.9]}}, "from_the_gas": {"about": "Of an ideal gas that is trapped at every collision, and then either leaves or takes this step, on 15 sites a nm². It assumes a free way to where the path begins, which may be a ready hole in the layer, so the real chance may be orders of magnitude lower.", "collisions_per_site_and_s_at_10_Pa": [20000.0, 18000.0, 16000.0], "log10_chance_per_collision_if_the_way_in_is_free": {"rev-vdW-DF2": [-5.7, -5.1, -4.7], "r²SCAN+rVV10": [-4.9, -4.5, -4.1], "optB88-vdW": [-6.1, -5.4, -4.9], "RPBE": [-13.9, -11.9, -10.4], "range": [9.0, 7.4, 6.3], "range_without_RPBE": [1.2, 0.9, 0.8]}}}, "in_rev-vdW-DF2": {"apart": {"NH3*": "N to 1 Rh", "H*": "H to 3 Rh", "NH2*": "N to 2 Rh"}, "along_the_path": {"before": {"eV_against_the_top_on_the_structures_mesh": -1.11, "parting_N1–H4_Å": 1.03, "bonded": "N to 1 Rh"}, "top": {"eV_against_the_top_on_the_structures_mesh": 0.0, "parting_N1–H4_Å": 1.64, "bonded": "N to 1 Rh; H to 2 Rh"}, "after": {"eV_against_the_top_on_the_structures_mesh": -0.94, "parting_N1–H4_Å": 2.51, "bonded": "N to 2 Rh; H to 3 Rh"}}, "at_the_top": {"bonds_to_the_slab_Å": {"N1–Rh(s)": [2.04], "H4–Rh(s)": [1.83, 1.88]}, "own_bonds_Å": {"N1–H2": 1.02, "N1–H3": 1.02}, "bader_charge_e": -0.22, "bader_charges_e": {"N1": -0.97, "H2": 0.35, "H3": 0.35, "H4": 0.06}, "work_function_eV": {"the_layer_alone": 3.77, "with_it": 3.69}, "wavenumbers_cm-1": "902i 168 184 336 421 453 550 662 882 1431 3346 3468", "to_the_nearest_spectators_Å": ["H3–H(l) 2.14", "H2–H(l) 2.35", "H2–H(l) 2.70"], "structure_Å": "N1 0.00 0.00 1.80; H2 0.90 0.13 2.27; H3 -0.78 0.16 2.44; H4 -0.20 -1.41 1.00; Rh(s) -0.14 0.61 -0.14; Rh(s) -1.51 -1.76 -0.23; Rh(s) 1.18 -1.75 -0.24; H(l) -2.04 1.87 2.24; H(l) 2.96 -0.99 2.37; H(l) 1.69 2.34 3.61"}}, "notes": ["Some of the clean face's values are from a cell of another width."], "run_times": ["a search for a fragment's layers with the learned potential PET-MAD (196 atoms): 5,414 s on 16 vCPUs (AMD EPYC).", "anneals by molecular dynamics, and relaxations with a learned potential, and not DFT (148 atoms): 151 s on one shared H100.", "relaxations with a learned potential, and not DFT (148 atoms): 2 s on one shared H100.", "rev-vdW-DF2 relaxation of a slab in our DFT code, 4 runs (148 atoms): 280 to 813 s each on 16 vCPUs (AMD EPYC).", "rev-vdW-DF2 single point on a slab in our DFT code, with a search for lower electronic states, 4 runs (148 to 152 atoms): 108 to 1,848 s each on 16 vCPUs (AMD EPYC, Intel Xeon).", "a search for a fragment's poses with the learned potential PET-MAD (104 atoms): 98 s on 16 vCPUs (AMD EPYC).", "a search for a step's saddles with the learned potential PET-MAD, 2 runs (104 to 152 atoms): 1,232 to 2,305 s each on 16 vCPUs (AMD EPYC).", "a search for a fragment's poses among spectators with the learned potential PET-MAD (152 atoms): 394 s on 16 vCPUs (AMD EPYC).", "rev-vdW-DF2 search for a saddle and its ends in our DFT code, with the learned potential PET-MAD choosing the steps (152 atoms): 1,939 s on 16 vCPUs (AMD EPYC).", "r²SCAN+rVV10 single point on a slab in our DFT code, with a search for lower electronic states, 2 runs (148 to 152 atoms): 418 to 562 s each on 16 vCPUs (AMD EPYC).", "optB88-vdW single point on a slab in our DFT code, with a search for lower electronic states, 2 runs (148 to 152 atoms): 185 to 301 s each on 16 vCPUs (AMD EPYC, Intel Xeon).", "RPBE single point on a slab in our DFT code, with a search for lower electronic states, 2 runs (148 to 152 atoms): 100 to 149 s each on 16 vCPUs (AMD EPYC).", "rev-vdW-DF2 force constants of an adsorbate by finite differences in our DFT code (152 atoms): 2,259 s on 16 vCPUs (Intel Xeon)."]}